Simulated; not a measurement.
{"formula": "Sb2S3", "space_group": "C2/m", "property": "electric field gradients and quadrupole couplings", "method": {"name": "r²SCAN+rVV10", "program": "dft", "known_error": "In our tests on 74 crystals, 83 quadrupole couplings of various elements lay typically 10% from the measured ones, and within 25% four times in five, though small ones can be far off."}, "notes": ["The gradients are for atoms at rest. Vzz is the tensor's principal value of largest size. A coupling is the size of eQVzz/h, for the isotope's tabulated quadrupole moment Q (Stone, IAEA, INDC(NDS)-0833, 2021). A site's number counts its element's sites in the structure's order.", "Spin–orbit coupling is left out, which can move the gradients at and beside Sb. In our tests it moved some heavy elements' by next to nothing, and Bi's in Bi₂Se₃ by over half.", "The remaining notes are on the crystal's structure and ground state.", "The gap in r²SCAN+rVV10 is typically 20 to 30% too narrow, by our tests."], "caution": "The crystal's structure or ground state is in some doubt; see the notes after the results.", "structure": {"cell": {"a": 14.374, "b": 3.793, "c": 9.482, "beta": 97.82}, "sites": [["Sb", "4i", 0.0068, 0, 0.2928], ["Sb", "4i", 0.2461, 0, 0.6832], ["S", "4i", 0.1509, 0, 0.1715], ["S", "4i", 0.3533, 0, 0.5034], ["S", "4i", 0.4301, 0, 0.1468]], "relaxed_in": "r²SCAN+rVV10", "starting_structure": "a guess, made by putting other elements into another crystal's structure, and relaxing or resizing it with learned potentials"}, "values": {"sites": {"Sb1": {"Vzz_1e21_V_per_m2": -19.9, "asymmetry": 0.43, "Vzz_axis": "along c", "isotope": "121Sb", "quadrupole_coupling_size_MHz": 262, "highest_NQR_line_MHz": 76.0}, "Sb2": {"Vzz_1e21_V_per_m2": -22.5, "asymmetry": 0.05, "Vzz_axis": "at 14° to its shortest bond (to S)", "isotope": "121Sb", "quadrupole_coupling_size_MHz": 296, "highest_NQR_line_MHz": 88.7}, "S1": {"Vzz_1e21_V_per_m2": 6.37, "asymmetry": 0.66, "isotope": "33S", "quadrupole_coupling_size_MHz": 10.7, "highest_NQR_line_MHz": 5.71}, "S2": {"Vzz_1e21_V_per_m2": 8.74, "asymmetry": 0.56, "isotope": "33S", "quadrupole_coupling_size_MHz": 14.7, "highest_NQR_line_MHz": 7.71}, "S3": {"Vzz_1e21_V_per_m2": -14.3, "asymmetry": 0.55, "isotope": "33S", "quadrupole_coupling_size_MHz": 24.1, "highest_NQR_line_MHz": 12.6}}}, "ground_state": {"method": "r²SCAN+rVV10", "program": "dft", "energy_above_hull_meV_per_atom": 41, "magnetic_order": "none"}, "notes_on_the_results": {"notes": ["By Löwdin's projections, Sb1's p orbital along the axis of Vzz holds 0.95 electrons, and the two across it 0.75 each on average; Sb2's p orbital along the axis of Vzz holds 0.89 electrons, and the two across it 0.75 each on average. These counts move charge from anions to cations, so they compare only between sites with like neighbours, and to about 0.03 electron. In our tests an imbalance of under 0.2 electron followed the gradient poorly.", "The remaining notes are on the crystal's structure and ground state.", "Started from a learned potential's guess instead, DFT relaxes the crystal into another form, with space group C2/m and 24.91 Å³ per atom, which is 13 meV per atom lower.", "The crystal lies 41 meV per atom above another structure of this formula, one from the Materials Project in space group Pnma."]}, "run_times": {"this_property": ["r²SCAN+rVV10 single point with electric field gradients (10 atoms, 144 k-points): 16 s on 4 vCPUs (AMD EPYC).", "r²SCAN+rVV10 single point (10 atoms, 144 k-points): 24 s on 4 vCPUs (AMD EPYC).", "Together these used 2.7 vCPU-minutes."]}}